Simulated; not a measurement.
{"formula": "Ba2CdP2", "space_group": "Cmc2_1", "property": "band gap under pressure", "method": {"name": "r²SCAN+rVV10, from cells of slightly less and more volume with the shape and atoms relaxed, at 0 K", "program": "dft", "known_error": "In our tests of r²SCAN on nine mostly stiff crystals without moments, the gap's dE/d ln V was on average 1.0 eV from the measured one and its dE/dP 7 meV per GPa, though a soft crystal's error per GPa can be many times that."}, "caution": "The crystal's structure or ground state is in some doubt; see the notes after the results.", "values": {"gap_slope_with_pressure_meV_per_GPa": 46.5, "gap_slope_with_log_volume_eV": -2.01, "least_direct_gap_slope_with_log_volume_eV": -2.01, "hydrostatic_bulk_modulus_GPa": 43.1}, "structure": {"cell": {"a": 4.477, "b": 17, "c": 7.949}, "sites": [["Ba", "4a", 0, 0.0417, 0], ["Ba", "4a", 0, 0.2035, 0.3343], ["Cd", "4a", 0, 0.4054, 0.1454], ["P", "4a", 0, 0.1711, 0.7225], ["P", "4a", 0, 0.4424, 0.8035]], "relaxed_in": "r²SCAN+rVV10", "starting_structure": "a calculated one, made by putting other elements into a structure from the Materials Project or the Crystallography Open Database and relaxing it with the learned potential PET-OMat"}, "ground_state": {"method": "r²SCAN+rVV10", "program": "dft", "energy_above_hull_meV_per_atom": 0, "band_gap_eV": 1.03, "magnetic_order": "none"}, "notes_on_the_results": {"notes": ["With 2% less and more volume (steps of 0.02 in ln V), and the shape and atoms relaxed, the pressure changes by +0.90 and −0.82 GPa, which is a bulk modulus of 43.1 GPa. Each 1% of volume changes a by 0.25%, b by 0.36% and c by 0.39%.", "The r²SCAN+rVV10 gap changes by +39 meV when squeezed and by −41 meV when stretched, so dE/d ln V is −2.01 eV and dE/dP is 46.5 meV per GPa.", "The gap stays direct, so the least direct gap has nearly the same slope.", "The remaining notes are on the crystal's structure and ground state.", "At its size, the gap in r²SCAN+rVV10 is typically 20 to 40% too narrow, by our tests, and can be under half the real one."]}, "run_times": {"this_property": ["r²SCAN+rVV10 relaxation in a fixed cell, 6 runs (10 atoms, 160 k-points): from 12 s (4 steps) to 35 s (3 steps) on 16 vCPUs, summing to 1.9 min.", "r²SCAN+rVV10 single point with band energies, 3 runs (10 atoms): from 20 s (45 k-points, bands at 26 k-points) to 29 s (80 k-points, bands at 30 k-points) on 4 vCPUs (Intel Xeon), summing to 72 s.", "Together these used 35 vCPU-minutes."]}}